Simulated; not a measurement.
{"formula": "Rb2SiBr6", "space_group": "Fm-3m", "property": "refractive index and optical absorption", "method": {"name": "r²SCAN+rVV10 by independent particles, moved to HSE06's gap, without excitons, local fields, phonons or spin–orbit coupling", "program": "dft", "known_error": "In our tests on 54 crystals with direct gaps over 1.2 eV, it missed the refractive index measured below the gap by 3% on average, while Abbe numbers were about a quarter too high, and absorption near the edge was often only half the measured."}, "notes": ["The onsets share the error of HSE06's gap. In our tests on 150 semiconductors to which it gave 1 to 4 eV, HSE06 missed the measured gap by 0.3 eV on average, and was up to about 1 eV too narrow in ionic ones.", "The remaining notes are on the crystal's structure and ground state.", "The gap of a halide in r²SCAN+rVV10 is typically 25 to 35% too narrow, by our tests."], "caution": "Some of these results are doubtful; see the notes after them.", "values": {"refractive_index_at_long_wavelengths": 1.87, "electronic_permittivity": 3.49, "refractive_index_at_589_nm": 1.92, "abbe_number": null, "onset_of_direct_absorption_at_1_per_μm_eV": 3.17, "onset_above_band_gap_eV": 0.66, "onset_of_direct_absorption_at_10_per_μm_eV": 6.35, "direct_absorption_at_589_nm_per_μm": 0, "efficiency_of_an_ideal_solar_cell_0.5_μm_thick_by_direct_absorption_percent": 2.2}, "structure": {"cell": {"a": 10.298}, "sites": [["Rb", "8c", 0.25, 0.25, 0.25], ["Si", "4a", 0, 0, 0], ["Br", "24e", 0.2344, 0, 0]], "relaxed_in": "r²SCAN+rVV10", "starting_structure": "a calculated one from the Alexandria database"}, "ground_state": {"method": "r²SCAN+rVV10", "program": "dft", "energy_above_hull_meV_per_atom": 26, "magnetic_order": "none"}, "notes_on_the_results": {"notes": ["Every transition is moved up by 0.70 eV, which makes the least direct gap 2.51 eV, as in HSE06. That is also its band gap.", "The transition across r²SCAN+rVV10's least direct gap, at Γ, is forbidden or nearly so: its Kane energy 2|p|²/m is under 0.01 eV. The first transition at that point whose mean Kane energy is 1 eV or more lies 0.64 eV higher.", "Direct absorption that is under 1 per μm, but can still matter in a thick piece, begins at the least direct gap of 2.51 eV.", "Up to 10 eV, the mean ε₂, smoothed by 0.1 eV, has peaks of 0.80 at 4.2 eV, 6.2 at 7.7 eV and 7.3 at 9.1 eV.", "The index rises by 0.0410 from 656 to 486 nm, for an Abbe number of 22.4, which doesn't count, since the crystal absorbs at or near those wavelengths.", "Sunlight (AM1.5G) offers 6.1 mA/cm² above the band gap of 2.51 eV, of which a film 500 nm thick on a mirror, with no reflection at its front, absorbs 1.1. With only the radiative loss of a perfect absorber with that gap, a film's efficiency would be 2.2%.", "Spin–orbit coupling, which is left out, narrows the band gap by 0.09 eV, and may move the onsets by as much."]}, "run_times": {"this_property": ["HSE06 single point (9 atoms, 4×4×4 k-mesh): 14 s on 16 vCPUs (Intel Xeon).", "r²SCAN+rVV10 single point with independent-particle optics (9 atoms, 4×4×4 k-mesh, 81 bands, k·p interpolation between the k-points): 19 s on 4 vCPUs (Intel Xeon).", "r²SCAN+rVV10 single point with independent-particle optics (9 atoms, 4×4×4 k-mesh, 1 k-point for the optics, 18 empty bands): 11 s on 4 vCPUs (Intel Xeon).", "Together these used 5.7 vCPU-minutes."]}}